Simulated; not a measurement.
{"formula": "LaZnGa", "space_group": "P6_3/mmc", "property": "surface energy and work function", "of": {"face": "(0 0 0 1)", "terminations": ["La, with ZnGa at 2.01 Å beneath it as cut", "ZnGa, with La at 2.01 Å beneath it as cut"]}, "method": {"name": "r²SCAN on a slab", "program": "dft", "known_error": "In our r²SCAN tests, work functions were 0.2 eV too low on average and up to 0.7 (37 faces of 16 crystals), and five elements' mean surface energies within 21% of measurement; compounds' are untested."}, "notes": ["The surface stress is rough: in our test on one face of a metal, it went from 0.8 to 1.9 N/m with the mesh and the thickness.", "The cut breaks 17.2 La–Ga (3.28 Å), 17.2 La–Zn (3.28 Å) and 5.7 La–La (4.02 Å) bonds per nm², for the two new faces together.", "The slab's two sides differ, so its energy and stress are their means, and any pair of numbers is in the order of the terminations.", "The slab is bare and stoichiometric. A learned potential (PET-OMat) chose its cut and starting positions, from which r²SCAN relaxed it, with its middle held. A reconstruction may have been missed, and no other thickness was tried.", "The remaining notes are on the crystal's structure and ground state.", "A real form can lie above another if it is made at high pressure or temperature. DFT can also misrank two forms, as r²SCAN puts rutile above anatase, and hcp Co above bcc."], "caution": "The crystal's structure or ground state is in some doubt; see the notes after the results.", "structure": {"cell": {"a": 4.493, "c": 8.049}, "sites": [["La", "2a", 0, 0, 0], ["Zn", "2c", "1/3", "2/3", 0.25], ["Ga", "2d", "1/3", "2/3", 0.75]], "relaxed_in": "r²SCAN", "starting_structure": "a calculated one from the Materials Project", "slab": {"atoms": 12, "thickness_A": 16.1, "surface_cell": {"a": 4.49, "b": 4.49, "gamma": 120.0}}}, "values": {"mean_surface_energy_J_per_m2": 1.16, "work_function_eV": [2.97, 4.37], "mean_tensile_surface_stress_averaged_over_directions_N_per_m": 0.7, "outer_atoms_move_out_from_slab_middle_A": [{"La": -0.09}, {"Zn": -0.17, "Ga": -0.26}]}, "ground_state": {"method": "r²SCAN", "program": "dft", "energy_above_hull_meV_per_atom": 24, "magnetic_order": "none"}, "notes_on_the_results": {"notes": ["Another cut of this face gives 1.16 J/m².", "The remaining notes are on the crystal's structure and ground state.", "The crystal lies 24 meV per atom above another structure of this formula, one built by analogy with a form of ErZnGa, in space group P6_3mc."]}, "run_times": {"this_property": ["The learned potential PET-OMat, first guess at the structure, which DFT may not use (6 atoms): 11 s on 4 vCPUs (AMD EPYC).", "The learned potential PET-OMat, screening and relaxations of candidate slabs, 3 runs (at most 112 atoms): from 33 s (1 face) to 5.0 min (13 faces) on 16 vCPUs, summing to 6.7 min.", "r²SCAN relaxation in a fixed cell, 5 runs (cell with vacuum): from 23 s (12 atoms, 81 k-points, 6 steps) to 81 s (24 atoms, 45 k-points, 5 steps) on 16 vCPUs (AMD EPYC), summing to 4.0 min.", "r²SCAN single point, 5 runs: from 16 s (12 atoms, 819 k-points) to 94 s (24 atoms, 91 k-points, cell with vacuum) on 16 vCPUs (AMD EPYC), summing to 3.8 min.", "r²SCAN single point, 4 runs: from 17 s (6 atoms, 1,521 k-points) to 1.9 min (6 atoms, 1,560 k-points) on 4 vCPUs (AMD EPYC), summing to 4.0 min.", "Together these used 4.1 vCPU-hours.", "These runs were for 5 cuts of its faces together."]}}